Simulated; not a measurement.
{"formula": "SmYO2(O2)", "space_group": "Cm", "property": "band gap", "method": {"name": "HSE06, without phonons or spin–orbit coupling", "program": "our DFT code", "known_error": "In our tests on crystals other than halides to which it gave 4 to 6 eV, HSE06 missed 14 measured band gaps by 0.4 eV on average, nearly always too narrow, and 28 edges of absorption by as much, either way."}, "notes": ["HSE06's band edges were sought on its k-mesh, at points where the ground state's bands lie at or near their edges, and where its own levels pointed to a narrower gap. So a place that symmetry doesn't fix is usually taken from those bands, and is only rough.", "Real 4f levels can lie within the gap, and absorb light below it.", "Coordinates of k are in the reciprocal axes of the conventional cell.", "The remaining notes are on the crystal's structure and ground state.", "Sm is calculated as trivalent, with its 4f electrons held in the core, so their moment and levels are left out. Its PAW file is pslibrary's, regenerated with an added f projector that was set by agreement with VASP.", "Sm's empty 4f level may really lie below the conduction band, and narrow the gap."], "values": {"band_gap_eV": 5.54, "gap_type": "indirect", "valence_top_at": "zone-boundary point k = (0.5, 0.5, −0.5)", "conduction_bottom_at": "near k = (1.01, 0.29, −0.48)", "least_direct_gap_eV": 5.75, "least_direct_gap_at": "near k = (1.01, 0.29, −0.48)"}, "structure": {"cell": {"a": 6.583, "b": 3.886, "c": 6.316, "beta": 97.91}, "sites": [["Sm", "2a", 0, 0, 0], ["Y", "2a", 0.3931, 0, 0.4605], ["O", "2a", 0.0476, 0, 0.3797], ["O", "2a", 0.3482, 0, 0.0937], ["O", "2a", 0.6153, 0, 0.7934], ["O", "2a", 0.7808, 0, 0.6552]], "relaxed_in": "r²SCAN", "starting_structure": "a calculated one from the Alexandria database"}, "ground_state": {"method": "r²SCAN", "program": "our DFT code", "energy_above_hull_meV_per_atom": 6, "band_gap_eV": 4.19, "magnetic_order_without_4f_moments": "none"}, "run_times": {"this_property": ["Our DFT code, HSE06 single point with band energies (6 atoms, 64 k-points, bands at 7 k-points): 42 s on 16 vCPUs (Intel Xeon)."]}}